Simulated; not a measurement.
{"fragment": "CH3OH", "formula": "CH4O", "covered_by": "F*, 12 in the cell, or 10.7 a nm²", "face": "Mo(110)", "about": "Part of a network of reactions for the thermal atomic layer deposition of Mo on itself. The slab was cut from the crystal at rev-vdW-DF2's lattice (a = 3.149 Å), and is 6.7 Å thick, with its lowest 50% of atoms held. In rev-vdW-DF2's tests of this slab with Cl, CO and an adatom, a finer k-mesh than the energies' moved an energy of adsorption by up to 0.03 eV (1.5%), a wider cell (where the site was the same) by 0.02 eV (0.8%), and more held layers by 0.02 eV (0.9%), where the percentages are of those energies' mean size. ", "method": "Plane-wave PAW DFT in our DFT code. rev-vdW-DF2 made the structures and vibrations, from starts that learned potentials proposed, and r²SCAN+rVV10, optB88-vdW and RPBE are single points on those structures. optB88-vdW is close kin to rev-vdW-DF2, so their agreement shows little. RPBE has no dispersion, so it binds large fragments too weakly, to the slab and to each other. A star marks what is adsorbed. Energies are electronic, with no zero-point energy unless they say so. PET-MAD ran with D3 dispersion. The slab is Mo64, with its lowest 32 atoms held, in a cell of 1.12 nm² by 25 Å, with a dipole correction. Its k-mesh is 2×2 shifted for structures and 3×3 for energies, which are extrapolated from a Gaussian smearing of 0.2 eV. Each energy had a search for lower electronic states. rev-vdW-DF2's also tested for a magnet, and the other methods have spin only where it found one. In a bond or a structure the slab's atoms are marked (s) and the layer's (l), and z is from the slab's highest atom under the layer alone. Atoms count as bonded within 1.22 times the sum of their covalent radii plus 0.1 Å, and hollows of different stacking aren't told apart. Wavenumbers are with the slab held still, so by the reduced mass the stretch of a bond to one of its atoms is too low, by up to about half where that atom is much the lighter. The layer is held still too, so the stretch of a heavy atom's bond to one of its light atoms can be several times too low. The layer's copies are spectators, and whatever the equation names is added to them. Every structure has that same count, which stay whole on the slab but are arranged anew, and its energy is taken against the layer alone, as its own search arranged it, which needn't be the lowest way. What is added can squeeze the spectators into the rest of a small cell, which can cost more than on a wide face at this coverage. Only a metal atom that is added, bare or in a complex, may bond to spectators, and not if one of its ligands is their like. Any other bond to one counts as another species, and so as another step. Whether such a layer would form, or last at a process's temperature, isn't tested here.", "the_layer_alone_in_rev-vdW-DF2": {"copies_by_their_bonds": {"F to 3 Mo": 8, "F to 2 Mo": 4}}, "known_errors": ["Against 9 binding energies of H, O and small molecules on Ru, Rh and Ir, derived from measurements, the mean absolute error was 0.33 eV (29% of the mean size) in rev-vdW-DF2, 0.49 (43%) in r²SCAN+rVV10, 0.33 (29%) in optB88-vdW and 0.29 (25%) in RPBE. In rev-vdW-DF2, all of them were too strong. RPBE's error is mostly that of NH₃ and two alkanes, which it binds too weakly or not at all. In rev-vdW-DF2, 7 differences between them of over 0.2 eV (0.61 on average) were 25% off, and 100% had the right sign. So rev-vdW-DF2 missed our pass mark (0.2 eV and 25%, with differences under 50% off and 85% right in sign). Trends between faces are barely tested. No measured case had a halogen, a precursor or a large ligand, or was on Mo or a compound.", "That check is of clean faces. Among spectators only two values were checked, water's binding among O on Ru and CO's barrier to burning among O on Rh (with 0.44 of a layer, against the measured 0.5), and the mean absolute error was 0.18 eV (20% of the mean size) in rev-vdW-DF2, 0.33 (37%) in r²SCAN+rVV10, 0.18 (21%) in optB88-vdW and 0.27 (30%) in RPBE. These are too few for a pass.", "A lower arrangement may exist. A fragment that is no step's reactant has seldom had such a start.", "Of 161 random states and tops on covered faces, a search twice as long from another seed found one lower by over 0.1 eV for 29 (18%), by 1.12 eV at most, and only a higher one for 25. It found one for 1 of the 2 that had none.", "In 14 random cases with no spin in the narrower cells, VASP's r²SCAN+rVV10 gave the saddles' heights over their two ends within 0.008 eV of this program's on average (1.0% of their mean size), and 0.04 eV at worst."], "search": "The learned potential PET-MAD relaxed 72 starts, and then 32 changes to the lowest. Another learned potential relaxed the lowest again. DFT relaxed 5 of the proposed structures.", "reaction": "CH3OH(g) → CH3OH*", "its_energy_eV": {"covered": {"rev-vdW-DF2": -1.02, "r²SCAN+rVV10": -1.3, "optB88-vdW": -1.09, "RPBE": 0.01, "range": "1.31 eV, 153% of their mean size (0.28 eV without RPBE)", "signs": "too near zero to tell"}, "clean": {"rev-vdW-DF2": -0.84, "r²SCAN+rVV10": -0.96, "optB88-vdW": -0.87, "RPBE": -0.27}}, "rise_from_the_clean_face_eV": {"rev-vdW-DF2": -0.18, "r²SCAN+rVV10": -0.34, "optB88-vdW": -0.22, "RPBE": 0.28, "range": "0.62 eV, 243% of their mean size (0.16 eV without RPBE)", "signs": "differ, but only by RPBE's"}, "in_rev-vdW-DF2": {"bonded": "O to 2 Mo", "bonded_on_the_clean_face": "O to 1 Mo", "bonds_to_the_slab_Å": {"O5–Mo(s)": [2.31, 2.38]}, "own_bonds_Å": {"C1–H2": 1.1, "C1–H3": 1.1, "C1–H4": 1.09, "C1–O5": 1.47, "O5–H6": 1.0}, "bader_charge_e": 0.11, "bader_charges_e": {"C1": 0.41, "H2": 0.06, "H3": 0.07, "H4": 0.07, "O5": -1.13, "H6": 0.63}, "work_function_eV": {"the_layer_alone": 6.07, "with_it": 5.01}, "wavenumbers_cm-1": "82 129 153 195 249 336 740 913 1106 1132 1367 1417 1435 1442 2972 3063 3097 3194", "to_the_nearest_spectators_Å": ["H6–F(l) 1.65", "H4–F(l) 2.35", "H6–F(l) 2.38"], "structure_Å": "C1 0.00 0.00 3.13; H2 0.79 0.43 3.76; H3 -0.98 0.03 3.63; H4 0.25 -1.02 2.84; O5 -0.08 0.80 1.90; H6 -0.29 1.74 2.13; Mo(s) -1.37 0.60 -0.09; Mo(s) 1.31 0.55 0.07; F(l) -0.96 3.18 1.67; F(l) 0.68 -2.79 1.37; F(l) 1.67 2.92 1.48"}, "run_times": ["a search for a fragment's layers with the learned potential PET-MAD (90 atoms): 5,253 s on 16 vCPUs (AMD EPYC).", "anneals by molecular dynamics, and relaxations with a learned potential, and not DFT (76 atoms): 202 s on one shared H100.", "relaxations with a learned potential, and not DFT, 2 runs (76 to 82 atoms): 2 s each on one shared H100.", "rev-vdW-DF2 relaxation of a slab in our DFT code, 10 runs (76 to 82 atoms): 44 to 1,010 s each on 16 vCPUs (AMD EPYC, Intel Xeon).", "rev-vdW-DF2 single point on a slab in our DFT code, with a search for lower electronic states, 6 runs (76 to 82 atoms): 20 to 828 s each on 16 vCPUs (AMD EPYC, Intel Xeon).", "a search for a fragment's poses with the learned potential PET-MAD (70 atoms): 112 s on 16 vCPUs (AMD EPYC).", "a search for a fragment's poses among spectators with the learned potential PET-MAD (82 atoms): 418 s on 16 vCPUs (Intel Xeon).", "r²SCAN+rVV10 single point on a slab in our DFT code, with a search for lower electronic states, 3 runs (76 to 82 atoms): 131 to 442 s each on 16 vCPUs (AMD EPYC, Intel Xeon).", "optB88-vdW single point on a slab in our DFT code, with a search for lower electronic states, 3 runs (76 to 82 atoms): 52 to 229 s each on 16 vCPUs (AMD EPYC, Intel Xeon).", "RPBE single point on a slab in our DFT code, with a search for lower electronic states, 3 runs (76 to 82 atoms): 42 to 114 s each on 16 vCPUs (AMD EPYC, Intel Xeon).", "rev-vdW-DF2 force constants of an adsorbate by finite differences in our DFT code (82 atoms): 930 s on 16 vCPUs (AMD EPYC)."]}